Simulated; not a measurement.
{"formula": "TiVO4", "space_group": "C2/m", "property": "lattice thermal conductivity", "of": {"temperature_K": 600}, "method": {"name": "the phonons' Boltzmann equation with three-phonon, four-phonon and isotope scattering but none by spins, and wave-like tunnelling between branches, on forces from r²SCAN+U", "program": "The DFT code, phono3py 4.13 and FourPhonon 1.3, with our own scripts for the force constants", "known_error": "In our test of r²SCAN near 300 K on 7 crystals with such strongly damped phonons, it was typically a factor of 1.4 from the measured value, and mostly too low. None of those was a metal or a magnet, or held hydrogen."}, "notes": ["The crystal is taken as perfectly ordered, and any mixing of its elements on one kind of site, as in a solid solution, would usually lower the conductivity, and greatly if their masses differ widely.", "The conductivity is a mean over directions, for the perfect lattice as it is at 0 K, whether or not that survives to this temperature.", "The force constants were fitted to the forces in 118 randomly displaced supercells, with Born charges found by perturbation theory with PBEsol+U, on the crystal as relaxed in that.", "The forces are those of the ferromagnetic state that was calculated, at 0 K. Heat that the spins carry is left out, and so is their scattering of phonons. That scattering would lower the lattice's part, above all where the spins are disordered. In our test at 300 K, MnF₂, MnO and MnTe, and NiO and Fe₂O₃ with a U, came out at 0.7 to 1.4 times their measured conductivities, but Cr₂O₃ at 3.4 times.", "The strongest bonds set the cubic forces' share, which says little of a loosely held atom.", "The carriers' medians are weighted by the heat that each mode carries, and that of the free path needn't be the product of the other two. These medians follow whichever modes still carry the heat, so more scattering can raise them.", "Branches are counted from the lowest at each wavevector.", "The phonons' mesh has 910 wavevectors, and a listed mode's share of the heat is that of all its equivalent wavevectors together. The modes nearest Γ also stand for the longer waves that the mesh misses, so their shares, and those of the lowest frequencies, depend on the mesh.", "Tunnelling between branches is in the conductivity, and is left out of the shares of the heat and of the medians. Tunnelling isn't calculated again for any figure in grains, with one isotope or without four-phonon scattering.", "The grains' walls are taken to scatter every phonon.", "The heat capacity and the diffusivity too are the vibrations' alone.", "Wavevectors q are in the reciprocal axes of the conventional cell.", "The remaining notes are on the crystal's structure and ground state.", "r²SCAN+U can choose the wrong magnetic order, or give one to a crystal that really has none.", "A U can give moments to a compound with one d electron that really has none, as it does the metal SrVO₃, and VO₂, whose ions really pair."], "caution": "Some of these results are doubtful; see the notes after them.", "structure": {"cell": {"a": 12.203, "b": 3.741, "c": 6.45, "beta": 106.91}, "sites": [["Ti", "4i", 0.1006, 0, 0.197], ["V", "4i", 0.1982, 0, 0.7809], ["O", "4i", 0.0576, 0, 0.8724], ["O", "4i", 0.1337, 0, 0.5147], ["O", "4i", 0.2614, 0, 0.1454], ["O", "4i", 0.3593, 0, 0.7856]], "relaxed_in": "r²SCAN+U (U = 1.4 eV on Ti and 1 eV on V)", "starting_structure": "a calculated one from the Alexandria database"}, "values": {"conductivity_W_per_m_K": 4.7, "conductivity_by_axis_W_per_m_K": {"a": 4.6, "b": 5.6, "c": 3.8}, "isotopically_pure_conductivity_W_per_m_K": 4.7, "conductivity_in_100_nm_grains_W_per_m_K": 3.7, "lattice_thermal_diffusivity_mm2_per_s": 1.5, "isochoric_heat_capacity_MJ_per_m3_K": 3.22, "heat_carriers": {"median_free_path_nm": 17, "median_speed_km_per_s": 3.7, "median_lifetime_ps": 3.6, "percent_of_heat_capacity_that_carries_half_the_heat": 0.76}, "frequency_below_which_heat_is_carried_cm-1": {"50%": 82, "90%": 378}, "percent_of_heat_by_frequency_cm-1": {"0 to 100": 61, "100 to 200": 17, "200 to 300": 6, "300 to 400": 6, "400 to 500": 3, "500 to 600": 2, "over 600": 5}, "percent_of_heat_by_branch": {"1": 36, "2": 23, "3": 15, "4": 1, "5": 2, "6": 2, "7 to 36": 22}, "modes_that_carry_the_most_heat": [{"branch": 1, "at": "q = (0, 1/13, 0)", "equivalent_wavevectors": 2, "frequency_cm-1": 25, "speed_km_per_s": 3.7, "lifetime_ps": 75, "percent_of_heat": 3.3}, {"branch": 1, "at": "q = (1/5, 0, 0)", "equivalent_wavevectors": 2, "frequency_cm-1": 20, "speed_km_per_s": 3.4, "lifetime_ps": 110, "percent_of_heat": 3.0}, {"branch": 2, "at": "q = (0, 1/13, 0)", "equivalent_wavevectors": 2, "frequency_cm-1": 26, "speed_km_per_s": 3.9, "lifetime_ps": 45, "percent_of_heat": 2.2}, {"branch": 3, "at": "q = (1/5, 0, 0)", "equivalent_wavevectors": 2, "frequency_cm-1": 47, "speed_km_per_s": 8.2, "lifetime_ps": 13, "percent_of_heat": 2.1}, {"branch": 1, "at": "q = (0, 1/13, 1/7)", "equivalent_wavevectors": 4, "frequency_cm-1": 36, "speed_km_per_s": 3.6, "lifetime_ps": 26, "percent_of_heat": 1.9}, {"branch": 1, "at": "q = (1/5, 1/13, 0)", "equivalent_wavevectors": 4, "frequency_cm-1": 35, "speed_km_per_s": 4.0, "lifetime_ps": 21, "percent_of_heat": 1.8}, {"branch": 2, "at": "q = (0, 0, 1/7)", "equivalent_wavevectors": 2, "frequency_cm-1": 27, "speed_km_per_s": 3.5, "lifetime_ps": 43, "percent_of_heat": 1.8}, {"branch": 1, "at": "q = (1/5, 0, −1/7)", "equivalent_wavevectors": 2, "frequency_cm-1": 30, "speed_km_per_s": 3.7, "lifetime_ps": 37, "percent_of_heat": 1.6}], "heat_capacity_weighted_anharmonic_linewidth_percent_of_frequency": 4.9, "cubic_forces_at_classical_thermal_displacements_percent_of_harmonic": 21, "four_phonon_percent_of_heat_carrying_phonons_scattering": 14, "tunnelling_percent_of_conductivity": 19}, "ground_state": {"method": "r²SCAN+U", "program": "dft", "energy_above_hull_meV_per_atom": 2, "magnetic_order": "ferromagnetic", "kind_of_order_is_decided_in_this_method": false}, "notes_on_the_results": {"notes": ["The conductivity would be 14% higher without four-phonon scattering, and 1% lower in the relaxation-time approximation.", "Our own correction for the longest sound waves, which phono3py's mesh samples poorly, gives 10% of the conductivity.", "At 600 K its phonons are strongly damped. Heat then also shifts their frequencies, which is left out, and can change the value by a third or more.", "A separate calculation of its harmonic spectrum, by frozen waves, found no imaginary mode at its own wavevectors.", "The remaining notes are on the crystal's structure and ground state.", "The magnetic order is undecided, since the lowest states are too close to rank with confidence."]}, "run_times": {"this_property": ["Drawing of randomly displaced supercells: 2 s on 4 vCPUs (AMD EPYC).", "r²SCAN+U single point, 122 runs (spin-polarised): from 15 s (36 atoms, 18 k-points) to 76 s (60 atoms, 32 k-points) on 16 vCPUs (AMD EPYC), summing to 58 min.", "PBEsol+U single point, 5 runs (12 atoms, spin-polarised): from 5 s (36 k-points, light settings) to 14 s (288 k-points) on 4 vCPUs (AMD EPYC), summing to 36 s.", "PBEsol+U search for the lowest filling of the orbitals, 2 runs (12 atoms, 16 k-points, spin-polarised, light settings): 2 to 13 s each on 4 vCPUs (AMD EPYC).", "PBEsol+U relaxation (12 atoms, 72 k-points, spin-polarised, 8 steps): 7 s on 16 vCPUs (AMD EPYC).", "PBEsol+U single point with band energies, 3 runs (12 atoms, 288 k-points, spin-polarised): from 7 s (bands at 68 k-points) to 13 s (bands at 144 k-points) on 16 vCPUs (AMD EPYC), summing to 28 s.", "PBEsol+U DFPT permittivity and Born charges with their ground state (12 atoms, 160 k-points, 320-point k-mesh for the field's response in a reduced basis, spin-polarised): 3.1 min on 16 vCPUs (AMD EPYC).", "phono3py and FourPhonon, phonon Boltzmann transport with three-phonon scattering and randomly sampled four-phonon processes, after a fit of force constants to given forces (12 atoms, 910 three-phonon q-points): 7.3 min on 16 vCPUs (AMD EPYC).", "Together these used 18 vCPU-hours."]}}